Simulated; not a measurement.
{"formula": "Cu4Zn8In", "space_group": "I4/mmm", "property": "relaxed structure and formation energy", "method": {"name": "r²SCAN", "program": "dft", "known_error": "On alloys and other crystals with few anions or none in our tests, it missed measured formation enthalpies by 0.05 eV per atom and volumes by 1.5% on average. Its competing phases and elements may have used any of our builds. Put on one zero, their energies agreed within 0.13 meV per atom in nine of ten, but about one magnetic run in fifty ended in another state."}, "notes": ["A learned potential took the relaxation's first steps, and DFT finished it. No distortion of lower symmetry was looked for, except any that an order of spins or orbitals brings, so the crystal may be unstable against one.", "The hull is built from a list of measured and predicted phases of these elements, in the same method. Most of those were relaxed by a learned potential and then loosely by DFT, which in a few left the potential's cell as it was.", "In our tests the cohesive energies of 22 transition metals missed by 0.4 eV per atom on average, and a compound carries its elements' errors in proportion.", "The states at the Fermi level are averaged over about 0.1 eV.", "A label such as Zn1 counts that element's sites, in the structure's order.", "The formation energy is relative to fcc Cu, hcp Zn and tetragonal In.", "Our list of phases has no other structure of this formula, so none was compared."], "structure": {"cell": {"a": 8.555, "c": 5.019}, "sites": [["Cu", "8f", 0.25, 0.25, 0.25], ["Zn", "8i", 0.3463, 0, 0], ["Zn", "8j", 0.2761, 0.5, 0], ["In", "2a", 0, 0, 0]], "relaxed_in": "r²SCAN", "before_relaxation": {"source": "a calculated one from the Alexandria database", "space_group": "I4/mmm", "cell": {"a": 8.73, "c": 5.08}, "sites": [["Cu", "8f", 0.25, 0.25, 0.25], ["Zn", "8i", 0.3463, 0, 0], ["Zn", "8j", 0.2762, 0.5, 0], ["In", "2a", 0, 0, 0]]}}, "values": {"formation_energy_eV_per_atom": -0.041, "energy_above_hull_meV_per_atom": 66, "cohesive_energy_eV_per_atom": 2.33, "band_gap_eV": 0.0, "states_at_fermi_level_per_eV_per_atom": 0.28, "unenhanced_sommerfeld_coefficient_mJ_per_K2_per_mol_of_atoms": 0.66, "density_g_per_cm3": 8.06, "volume_Å3_per_atom": 14.13, "magnetic_order": "none", "dimensions_of_bonding": 3, "is_polar": false, "nearest_neighbours_Å": {"Cu–Zn": 2.49, "Zn–In": 2.96}, "neighbours": {"Cu": "8 Zn (4 at 2.49 and 4 at 2.61 Å), 2 Cu at 2.51 Å and 2 In at 3.27 Å [icosahedron]", "Zn1": "4 Cu at 2.61 Å, 9 Zn (5 at 2.63 to 2.72 and 4 at 3.12 Å) and 1 In at 2.96 Å", "Zn2": "4 Cu at 2.49 Å, 6 Zn (2 at 2.70, 2 at 2.71 and 2 at 2.72 Å) and 2 In at 3.16 Å [distorted icosahedron]", "In": "12 Zn (4 at 2.96 and 8 at 3.16 Å) and 8 Cu at 3.27 Å"}, "lowest_mixture_of_other_formulas": [{"formula": "Cu17Zn35", "space_group": "P1", "share_of_atoms": 0.821, "formation_energy_eV_per_atom": -0.115, "structure_is_from": "the Materials Project"}, {"formula": "Cu5Zn8", "space_group": "I-43m", "share_of_atoms": 0.103, "formation_energy_eV_per_atom": -0.126, "structure_is_from": "the Materials Project"}, {"formula": "In", "share_of_atoms": 0.077}], "energy_above_that_mixture_meV_per_atom": 66}, "notes_on_the_results": {"notes": ["No lower state came from starting with parallel spins."]}, "run_times": {"relaxation_and_ground_state": ["The learned potential PET-MAD, first guess at the structure, which DFT may not use (13 atoms): 13 s on 4 vCPUs (AMD EPYC).", "r²SCAN single point, 5 runs (13 atoms): from 10 s (45 k-points, spin-polarised) to 26 s (500 k-points) on 4 vCPUs (Intel Xeon), summing to 88 s.", "r²SCAN relaxation, 2 runs (13 atoms, 5 steps): 9 s (256 k-points) and 15 s (500 k-points) on 16 vCPUs (Intel Xeon).", "r²SCAN single point with band energies (13 atoms, 256 k-points, bands at 140 k-points): 15 s on 16 vCPUs (Intel Xeon).", "Together these used 17 vCPU-minutes."]}}